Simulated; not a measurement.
{"formula": "As5Te7I", "space_group": "Cm", "property": "orbital make-up of the electronic states", "method": {"name": "r²SCAN+rVV10, with Löwdin's projections of the states", "program": "our DFT code", "known_error": "In our tests on 61 crystals, our DFT code and VASP agreed within 0.05 eV on a centre and 1 point on a share nine times in ten, but another choice of orbitals often changes a share by 10 to 60% of itself, and typically moves a centre by 0.1 eV, or by 0.3 for an early metal's d and 0.7 for a metal's p."}, "notes": ["Our DFT code projects the states on free atoms' orbitals, made orthogonal by Löwdin's method, and our own script averages over energy, so counts and shares are approximate.", "A shell's centre is the mean energy of the middle 80% of its filled states, over all its element's atoms, and its marks are the means around their 10% and 90% points. Its count includes its share of the bonds, so a formally empty shell has one too.", "Energies are from the valence-band top, and states are counted down to −17 eV. A shell may have gaps between its marks, so its centre is a mean and needn't be a level. Weight in a distant band can pull a mark far out, and the centre too.", "The shares of the highest filled and the lowest empty state are means over any states that are degenerate with them. Those within 0.3 eV can differ, since a flatter band nearby can outweigh that state.", "The rest of the states lies in shells that aren't named, such as most elements' outer s, or in no orbital, as between the atoms.", "These states are calculated without spin–orbit coupling, which would split I 5p and Te 5p."], "caution": "The crystal's structure or ground state is in some doubt; see the notes after the results.", "structure": {"cell": {"a": 14.602, "b": 3.984, "c": 14.404, "beta": 109.48}, "sites": [["As", "2a", 0, 0, 0], ["As", "2a", 0.0383, 0, 0.6251], ["As", "2a", 0.302, 0, 0.7435], ["As", "2a", 0.3541, 0, 0.4149], ["As", "2a", 0.6852, 0, 0.2019], ["Te", "2a", 0.1586, 0, 0.3325], ["Te", "2a", 0.1926, 0, 0.0582], ["Te", "2a", 0.4688, 0, 0.1126], ["Te", "2a", 0.5749, 0, 0.5161], ["Te", "2a", 0.7642, 0, 0.8511], ["Te", "2a", 0.8462, 0, 0.5616], ["Te", "2a", 0.8826, 0, 0.2886], ["I", "2a", 0.4969, 0, 0.8095]], "relaxed_in": "r²SCAN+rVV10", "starting_structure": "a calculated one from the Materials Project"}, "values": {"filled_shells": {"As 4s": {"electrons_per_atom": 1.9, "centre_eV": -10.8, "lower_mark_eV": -13.9, "upper_mark_eV": -3.6}, "As 4p": {"electrons_per_atom": 3.0, "centre_eV": null, "lower_mark_eV": null, "upper_mark_eV": -1.8}, "Te 5s": {"electrons_per_atom": 1.9, "centre_eV": -11.08, "lower_mark_eV": -13.4, "upper_mark_eV": -6.8}, "Te 5p": {"electrons_per_atom": 4.1, "centre_eV": -2.72, "lower_mark_eV": -6.4, "upper_mark_eV": -0.7}, "I 5p": {"electrons_per_atom": 5.0, "centre_eV": -3.23, "lower_mark_eV": -5.4, "upper_mark_eV": -1.4}}, "shares_within_0.3_eV_of_the_valence_band_top_percent": {"Te 5p": 81, "As 4s": 10, "As 4p": 5, "I 5p": 1, "Te 5s": 1, "the rest": 2}, "shares_within_0.3_eV_of_the_conduction_band_bottom_percent": {"As 4p": 42, "Te 5p": 38, "Te 5s": 5, "As 4s": 5, "I 5p": 3, "the rest": 8}, "shares_of_the_highest_filled_state_percent": {"Te 5p": 84, "As 4s": 10, "As 4p": 3, "Te 5s": 1, "the rest": 2}, "shares_of_the_lowest_empty_state_percent": {"As 4p": 50, "Te 5p": 29, "Te 5s": 8, "As 4s": 4, "I 5p": 1, "the rest": 7}}, "ground_state": {"method": "r²SCAN+rVV10", "program": "our DFT code", "energy_above_hull_meV_per_atom": 29, "magnetic_order": "none"}, "notes_on_the_results": {"notes": ["Part of As 4p lies far down, among the s bands, which pull its lower mark down to −9.3 eV, and can pull its centre too, which comes out at −4.03 eV, so neither is given as a value.", "The remaining notes are on the crystal's structure and ground state.", "Another structure of this formula, one from the Materials Project in space group Cm too but with its atoms arranged differently, lies 16 meV per atom below the crystal.", "In r²SCAN+rVV10, a gap as narrow as this crystal's is often half the real one, or less."]}, "run_times": {"this_property": ["Our DFT code, r²SCAN+rVV10 single point with density of states (13 atoms, 8×8×8 k-mesh, 15×15×15 k-mesh for the density of states): 7.3 min on 16 vCPUs (AMD EPYC)."]}}